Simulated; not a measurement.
{"material": "amorphous SiO₂/largely crystalline HfO₂ with an oxide layer of 50% Ge and 50% Y", "family": "dipole layers between amorphous silica and largely crystalline hafnia", "design": {"dopant": "Y", "codopant": "Ge", "share": 50}, "added_cations_1e14_per_cm2": {"Ge": 3.63, "Y": 3.63}, "method": "Learned potentials made this structure. NEP89 quenched the two films, and PET-MAD relaxed them, and then, with every mass set to 25 u, melted the middle of the stack at 5000 K, held it at 3200 K for 4.5 ps, cooled it to 1400 K in 9 ps and then to 100 K, and relaxed it. r²SCAN at 500 eV (PAW, Γ point, dipole correction) then relaxed it for up to 12 steps, towards 0.12 eV/Å. Atoms tagged 0 stayed where the potentials put them, and those tagged 2 moved as one body. The undoped stacks' and crystalline oxides' values were calculated beforehand in the DFT code, with the same PAW files. A threshold shift is the vacuum step of a blank, which is the same stack with a layer of HfO₂, less this stack's.", "check_against_measurements": "This method missed its check: for six elements, differences between mean shifts were 0.32 V off, where 0.25 was allowed and predicting no change gives 0.44. That supports a large change's direction, and not its size. The other quantities are unchecked. No measured shift was compared for Ge. Measured with Y alone, in other stacks: −0.14 V for 0.1 nm of its oxide, and −0.22 V for 0.7 nm (Zheng et al., IEEE Transactions on Electron Devices, 2022).", "limits": "There is no silicon channel, gate metal or fixed charge, and the layer was put at the interface by hand. The potentials have no explicit long-range electrostatics. PET-MAD's energies favour large dipoles more than r²SCAN's do, so it probably exaggerates differences between layers. The slab's free faces can set its gap. The melt's height is fixed by an assumed volume for each oxide, which the added thickness mostly repeats.", "note": "This is one small glass. Its step scatters from glass to glass by 0.6 to 1.2 V, depending on the layer, so only the mean of many is a prediction. A state's shares are as the DFT code divides it among the atoms, and another division would give other shares.", "zero_of_the_shifts": "The blank only adds HfO₂ to HfO₂, which should shift nothing, yet its vacuum step lies 0.26 ± 0.05 V from that of the stack with no layer, for an unknown cause. So the zero of these shifts is unsure by about that much, and those from the blank were mostly more negative than the measured ones. This layer's mean shift is negative from the blank and positive from the stack with no layer, so the calculation doesn't show which way it moves a threshold.", "threshold_shift_of_all_cells_V": {"mean": -0.162, "standard_error": 0.073, "cells": 127, "mean_from_the_stack_with_no_layer": 0.098}, "r2SCAN": {"vacuum_step_hafnia_less_silica_eV": -0.291, "slab_gap_eV": 3.28, "highest_filled_state_shares": {"O": 0.94, "Si": 0.0, "Hf": 0.05, "Ge": 0.0, "Y": 0.0}, "lowest_empty_state_shares": {"O": 0.51, "Si": 0.48, "Hf": 0.0, "Ge": 0.0, "Y": 0.0}, "threshold_shift_V": -0.725, "largest_force_left_eV_per_angstrom": 0.384, "dopants": {"Ge": {"effective_coordination_number": 4.36, "oxygen_bond_angstrom": 1.795, "share_of_its_oxygens_on_Si": 0.28, "share_of_its_oxygens_on_Hf": 0.78}, "Y": {"effective_coordination_number": 5.28, "oxygen_bond_angstrom": 2.256, "share_of_its_oxygens_on_Si": 0.61, "share_of_its_oxygens_on_Hf": 0.5}}, "Si_O_Si_bridges": 40, "oxygens_on_one_Si": 15, "O_O_bonds": 0}, "structure_from_the_learned_potentials": {"cell_angstrom": [10.5, 10.5, 29.0], "elements": "O Si O O O Si Si Si Si O O Si O O O O Si O O O O O O Si O Si O O O O O Si O O O O Si O O Si O O Si O Si Si O O O Si Si Si Si O Si Si O Si O O O Si Si O O O O O O O O O O Hf O O O Hf Hf Hf O O O Hf O O O O Hf Hf Hf Hf O Hf Hf O O O O O Hf Hf O O O Hf Hf Hf O O O O O O O Hf O O O O O O O Hf O O Hf Hf Hf O O Hf O O O O Hf O O O O O O Hf O O O O Ge O O Ge O O Ge O O O Y Y Ge O Y O Y O", "tags": "1001110111111100000110001101011101111010101110000101000111010000011100012222111221212111111121221122212122212222111211122112121221112211221122121111111111111111111111", "positions_angstrom": [[4.441, 1.293, 11.919], [4.524, 10.298, 5.699], [1.972, 4.996, 6.245], [1.451, 0.14, 10.497], [8.144, 4.314, 13.544], [4.27, 4.678, 12.097], [3.104, 3.962, 6.815], [9.418, 9.868, 16.194], [1.445, 9.228, 11.236], [0.459, 8.201, 10.472], [7.493, 6.1, 15.796], [1.437, 9.608, 14.372], [3.397, 3.583, 12.902], [7.654, 4.708, 10.976], [4.598, 0.019, 7.337], [3.506, 0.895, 5.036], [0.924, 6.164, 6.71], [7.426, 4.479, 6.092], [9.435, 8.549, 8.409], [7.465, 9.292, 11.511], [8.631, 8.468, 15.832], [1.912, 10.171, 6.64], [0.801, 6.593, 8.279], [9.848, 1.529, 6.043], [9.841, 9.679, 17.82], [6.632, 8.192, 12.429], [3.828, 8.836, 5.475], [6.652, 1.172, 10.48], [4.62, 3.964, 6.148], [1.698, 8.285, 15.329], [4.736, 4.335, 10.592], [10.264, 7.417, 9.274], [3.237, 8.404, 7.993], [3.382, 7.81, 13.511], [5.313, 7.767, 11.539], [2.899, 8.509, 11.037], [5.045, 1.227, 10.485], [7.57, 10.186, 7.292], [7.494, 6.825, 12.631], [2.565, 8.672, 6.519], [8.394, 0.574, 15.969], [9.697, 3.078, 6.45], [7.291, 5.189, 12.508], [2.793, 10.481, 14.38], [3.774, 7.537, 11.978], [2.15, 1.126, 5.918], [9.974, 0.565, 7.356], [9.91, 5.659, 6.326], [6.497, 2.114, 6.679], [4.659, 3.873, 9.101], [7.138, 0.727, 6.108], [7.878, 0.279, 11.05], [8.919, 4.444, 6.798], [8.658, 4.427, 8.416], [4.135, 9.626, 8.622], [8.952, 4.769, 9.984], [4.66, 10.145, 9.957], [7.443, 7.573, 16.455], [6.092, 4.233, 8.294], [8.777, 1.113, 12.095], [2.488, 2.455, 6.814], [8.942, 10.105, 8.174], [6.124, 3.7, 6.751], [1.508, 7.546, 6.036], [8.492, 1.073, 5.264], [9.29, 6.364, 9.956], [8.858, 0.241, 9.684], [10.097, 3.749, 10.408], [3.309, 4.565, 8.28], [6.03, 0.002, 5.163], [0.724, 1.404, 5.186], [4.527, 2.223, 9.274], [3.632, 2.878, 22.146], [5.382, 3.995, 22.428], [0.136, 5.405, 21.946], [5.376, 5.366, 23.897], [4.077, 5.436, 18.081], [3.22, 2.493, 19.76], [7.25, 5.702, 19.897], [7.135, 1.412, 23.537], [7.133, 0.155, 21.955], [4.032, 5.956, 15.249], [1.881, 0.116, 23.909], [6.591, 1.365, 16.413], [7.13, 8.129, 22.138], [10.419, 4.448, 18.21], [9.018, 9.392, 20.202], [3.362, 5.986, 11.824], [2.194, 6.427, 14.776], [1.041, 3.289, 16.903], [0.302, 5.54, 19.808], [3.825, 4.418, 16.454], [3.621, 5.406, 21.946], [8.788, 3.011, 18.586], [8.886, 3.994, 22.431], [8.879, 5.368, 23.898], [0.227, 3.101, 15.142], [1.686, 1.441, 20.06], [8.888, 0.116, 23.907], [5.383, 0.117, 23.911], [5.38, 9.247, 22.438], [3.977, 5.778, 19.939], [3.63, 0.154, 21.954], [2.882, 2.933, 17.833], [0.135, 2.879, 22.148], [3.626, 6.657, 23.531], [1.883, 3.996, 22.434], [10.492, 0.499, 19.686], [0.134, 0.156, 21.95], [0.129, 8.13, 22.141], [5.386, 2.559, 23.957], [1.875, 7.809, 23.961], [8.884, 4.238, 20.297], [5.404, 4.394, 20.339], [4.962, 1.631, 19.944], [3.634, 1.409, 23.537], [6.597, 1.884, 14.455], [5.7, 3.623, 16.255], [7.758, 7.624, 18.118], [1.885, 2.558, 23.964], [5.381, 7.806, 23.959], [2.114, 6.717, 19.996], [7.457, 4.789, 18.173], [7.128, 6.659, 23.527], [1.263, 5.161, 13.627], [7.125, 5.405, 21.942], [5.418, 8.646, 18.556], [8.881, 9.247, 22.434], [0.135, 1.408, 23.538], [0.353, 7.375, 18.437], [5.632, 6.96, 19.732], [6.69, 0.758, 19.848], [7.137, 2.88, 22.144], [8.876, 7.809, 23.958], [5.691, 4.914, 12.835], [2.101, 4.23, 20.281], [1.879, 9.247, 22.434], [3.628, 8.13, 22.147], [5.895, 8.04, 16.572], [5.564, 9.503, 20.321], [1.879, 5.367, 23.908], [8.884, 2.559, 23.964], [9.062, 6.722, 20.016], [0.129, 6.661, 23.531], [2.752, 2.978, 15.23], [1.816, 5.168, 16.395], [3.411, 8.493, 18.181], [4.932, 0.445, 15.915], [1.6, 3.453, 13.852], [1.409, 9.399, 20.073], [10.434, 1.872, 18.028], [9.273, 8.215, 18.922], [6.108, 8.874, 13.781], [8.76, 1.508, 20.011], [1.909, 8.162, 19.006], [0.989, 9.282, 12.822], [8.364, 3.204, 16.349], [0.84, 2.29, 12.832], [8.774, 2.368, 14.1], [0.1, 1.778, 10.952], [7.216, 4.504, 16.416], [6.545, 10.226, 18.082], [4.436, 8.943, 15.092], [0.127, 10.233, 15.174], [4.366, 1.69, 14.007], [6.997, 2.157, 18.308]]}, "structure_after_r2SCAN": {"cell_angstrom": [10.5, 10.5, 29.0], "elements": "O Si O O O Si Si Si Si O O Si O O O O Si O O O O O O Si O Si O O O O O Si O O O O Si O O Si O O Si O Si Si O O O Si Si Si Si O Si Si O Si O O O Si Si O O O O O O O O O O Hf O O O Hf Hf Hf O O O Hf O O O O Hf Hf Hf Hf O Hf Hf O O O O O Hf Hf O O O Hf Hf Hf O O O O O O O Hf O O O O O O O Hf O O Hf Hf Hf O O Hf O O O O Hf O O O O O O Hf O O O O Ge O O Ge O O Ge O O O Y Y Ge O Y O Y O", "tags": "1001110111111100000110001101011101111010101110000101000111010000011100012222111221212111111121221122212122212222111211122112121221112211221122121111111111111111111111", "positions_angstrom": [[4.528, 1.109, 11.896], [4.524, 10.298, 5.699], [1.972, 4.996, 6.245], [1.769, 0.22, 9.763], [8.142, 4.828, 13.792], [4.491, 5.053, 11.939], [3.104, 3.962, 6.815], [9.63, 10.489, 15.782], [1.705, 9.467, 10.756], [0.653, 8.311, 10.346], [7.744, 6.79, 15.39], [1.531, 10.014, 13.916], [3.713, 3.84, 12.607], [7.959, 4.692, 11.134], [4.598, 0.019, 7.337], [3.506, 0.895, 5.036], [0.924, 6.164, 6.71], [7.426, 4.479, 6.092], [9.435, 8.549, 8.409], [7.68, 9.626, 11.548], [8.751, 9.17, 15.422], [1.912, 10.171, 6.64], [0.801, 6.593, 8.279], [9.848, 1.529, 6.043], [10.133, 10.332, 17.355], [6.838, 8.468, 12.321], [3.828, 8.836, 5.475], [6.784, 1.473, 10.548], [4.62, 3.964, 6.148], [1.39, 8.504, 14.564], [4.881, 4.898, 10.393], [10.327, 7.465, 9.259], [3.237, 8.404, 7.993], [3.477, 8.49, 13.103], [5.565, 8.056, 11.344], [3.177, 8.712, 10.536], [5.178, 1.259, 10.482], [7.57, 10.186, 7.292], [7.761, 7.126, 12.375], [2.565, 8.672, 6.519], [8.654, 1.256, 15.618], [9.697, 3.078, 6.45], [7.475, 5.523, 12.477], [2.908, 10.748, 14.335], [4.016, 7.936, 11.72], [2.15, 1.126, 5.918], [9.974, 0.565, 7.356], [9.91, 5.659, 6.326], [6.497, 2.114, 6.679], [4.676, 4.0, 9.117], [7.138, 0.727, 6.108], [8.056, 0.588, 11.014], [8.919, 4.444, 6.798], [8.658, 4.427, 8.416], [4.135, 9.626, 8.622], [9.119, 4.774, 9.962], [5.04, 10.267, 9.722], [7.686, 8.2, 16.135], [6.092, 4.233, 8.294], [9.052, 1.44, 11.951], [2.488, 2.455, 6.814], [8.942, 10.105, 8.174], [6.124, 3.7, 6.751], [1.508, 7.546, 6.036], [8.492, 1.073, 5.264], [9.428, 6.378, 9.996], [8.932, 0.347, 9.629], [10.289, 3.737, 10.266], [3.309, 4.565, 8.28], [6.03, 0.002, 5.163], [0.724, 1.404, 5.186], [4.527, 2.413, 9.494], [3.966, 3.731, 21.729], [5.716, 4.848, 22.01], [0.469, 6.258, 21.529], [5.71, 6.218, 23.479], [4.21, 6.081, 17.671], [3.525, 3.287, 19.377], [7.581, 6.504, 19.382], [7.469, 2.264, 23.12], [7.467, 1.008, 21.538], [4.169, 6.719, 14.882], [2.215, 0.968, 23.492], [6.774, 1.886, 16.155], [7.464, 8.982, 21.721], [10.802, 5.121, 17.818], [9.341, 10.191, 19.777], [3.537, 6.379, 11.905], [2.299, 6.807, 14.093], [1.31, 3.868, 16.47], [0.618, 6.288, 19.382], [4.096, 5.085, 16.034], [3.954, 6.258, 21.529], [9.077, 3.784, 18.177], [9.22, 4.846, 22.013], [9.213, 6.221, 23.48], [0.501, 3.402, 14.687], [1.984, 2.262, 19.702], [9.222, 0.969, 23.49], [5.717, 0.969, 23.493], [5.714, 10.099, 22.02], [4.294, 6.576, 19.503], [3.963, 1.007, 21.536], [3.131, 3.64, 17.437], [0.469, 3.731, 21.731], [3.96, 7.51, 23.114], [2.217, 4.849, 22.017], [10.806, 1.295, 19.299], [0.468, 1.009, 21.532], [0.462, 8.983, 21.724], [5.72, 3.411, 23.54], [2.209, 8.662, 23.544], [9.194, 5.062, 19.862], [5.752, 5.243, 19.916], [5.293, 2.437, 19.497], [3.968, 2.262, 23.12], [6.706, 2.303, 14.189], [5.983, 4.328, 15.846], [8.161, 8.21, 17.739], [2.219, 3.411, 23.547], [5.714, 8.659, 23.542], [2.439, 7.534, 19.614], [7.758, 5.489, 17.701], [7.461, 7.512, 23.109], [1.407, 5.37, 13.089], [7.459, 6.257, 21.525], [5.588, 9.527, 18.161], [9.214, 10.099, 22.016], [0.468, 2.26, 23.12], [0.659, 8.082, 18.015], [5.896, 7.786, 19.201], [7.031, 1.54, 19.472], [7.47, 3.732, 21.726], [9.21, 8.661, 23.541], [5.872, 5.349, 12.698], [2.431, 5.035, 19.883], [2.212, 10.099, 22.017], [3.962, 8.982, 21.73], [6.147, 8.616, 16.389], [5.828, 10.333, 19.926], [2.213, 6.219, 23.491], [9.218, 3.412, 23.547], [9.412, 7.518, 19.674], [0.462, 7.513, 23.114], [3.017, 3.448, 14.932], [2.012, 5.696, 15.778], [3.61, 9.22, 17.605], [5.159, 0.787, 15.797], [1.881, 3.726, 13.478], [1.722, 10.203, 19.58], [10.708, 2.542, 17.625], [9.597, 8.955, 18.535], [6.247, 9.013, 13.69], [9.073, 2.314, 19.64], [2.175, 8.91, 18.556], [1.278, 9.968, 12.258], [8.78, 3.871, 16.022], [1.471, 2.4, 12.458], [8.958, 2.738, 13.906], [0.476, 1.812, 10.773], [7.577, 5.117, 15.821], [6.981, 10.896, 17.747], [4.527, 9.179, 14.947], [0.256, 10.777, 14.646], [4.457, 1.926, 13.86], [7.298, 2.858, 17.897]]}, "run_times": ["melt and quench of 2 cells with the learned potential PET-MAD, 64 runs (166 atoms): 2,985 to 5,822 s each on 4 vCPUs (AMD EPYC, Intel Xeon).", "r²SCAN relaxation, 128 runs (166 atoms): 103 to 894 s each on 16 vCPUs (AMD EPYC, Intel Xeon).", "HSE06 single point, 4 runs (166 atoms): 470 to 863 s each on 16 vCPUs (AMD EPYC, Intel Xeon)."]}